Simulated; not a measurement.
{"formula": "CuInZrSeS2", "space_group": "Cmcm", "property": "electric field gradients and quadrupole couplings", "method": {"name": "r²SCAN", "program": "dft", "known_error": "In our tests on 74 crystals, 83 quadrupole couplings of various elements lay typically 10% from the measured ones, and within 25% four times in five, though small ones can be far off."}, "notes": ["The gradients are for atoms at rest. Vzz is the tensor's principal value of largest size. A coupling is the size of eQVzz/h, for the isotope's tabulated quadrupole moment Q (Stone, IAEA, INDC(NDS)-0833, 2021).", "Spin–orbit coupling is left out, which can move the gradients at and beside In. In our tests it moved some heavy elements' by next to nothing, and Bi's in Bi₂Se₃ by over half.", "The remaining notes are on the crystal's structure and ground state.", "r²SCAN puts Cu's and Ag's filled d levels too high, so such a compound's gap is typically 0.6 to 1.1 eV too narrow, and can close."], "caution": "Some of these results are doubtful; see the notes after them.", "structure": {"cell": {"a": 3.74, "b": 14.302, "c": 10.024}, "sites": [["Cu", "4c", 0, 0.464, 0.25], ["In", "4c", 0, 0.7577, 0.25], ["Zr", "4a", 0, 0, 0], ["Se", "4c", 0, 0.0745, 0.25], ["S", "8f", 0, 0.3806, 0.0572]], "relaxed_in": "r²SCAN", "starting_structure": "a calculated one from the Open Quantum Materials Database"}, "values": {"sites": {"Cu": {"Vzz_1e21_V_per_m2": 0.95, "asymmetry": 0.02, "Vzz_axis": "along a", "isotope": "63Cu", "quadrupole_coupling_size_MHz": 5.04, "highest_NQR_line_MHz": 2.52}, "In": {"Vzz_1e21_V_per_m2": 2.94, "asymmetry": 0.89, "isotope": "115In", "quadrupole_coupling_size_MHz": 54.8, "highest_NQR_line_MHz": 8.53}, "Zr": {"Vzz_1e21_V_per_m2": 4.05, "asymmetry": 0.02, "isotope": "91Zr", "quadrupole_coupling_size_MHz": 17.2, "highest_NQR_line_MHz": 5.17}, "Se": {"Vzz_1e21_V_per_m2": -5.14, "asymmetry": 0.8}, "S": {"Vzz_1e21_V_per_m2": 2.92, "asymmetry": 0.12, "isotope": "33S", "quadrupole_coupling_size_MHz": 4.9, "highest_NQR_line_MHz": 2.46}}}, "ground_state": {"method": "r²SCAN", "program": "dft", "energy_above_hull_meV_per_atom": 82, "magnetic_order": "none"}, "notes_on_the_results": {"notes": ["By Löwdin's projections, Cu's d orbitals hold 9.72 electrons, and dxy + dx²−y² − (dxz + dyz)/2 − dz² is −0.04, with z along the axis of Vzz. These counts move charge from anions to cations, so they compare only between sites with like neighbours, and to about 0.03 electron. A positive imbalance makes Vzz more positive, but uneven p orbitals, which aren't counted, often outweigh it.", "Where the asymmetry is near 1, Vzz's sign and axis say little."]}, "run_times": {"this_property": ["r²SCAN single point with electric field gradients (12 atoms, 144 k-points): 18 s on 4 vCPUs (AMD EPYC).", "r²SCAN single point (12 atoms, 144 k-points): 26 s on 4 vCPUs (AMD EPYC).", "Together these used 2.9 vCPU-minutes."]}}